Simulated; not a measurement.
{"formula": "BaYSn2", "space_group": "P4/mmm", "property": "Mössbauer parameters", "of": {"nucleus": "119Sn"}, "method": {"name": "r²SCAN", "program": "dft", "known_error": "In our tests its isomer shifts missed 27 measured ones by 0.12 mm/s on average, and its splittings were typically a quarter off, and too large for tin(II)."}, "notes": ["The parameters are for atoms at rest. Velocities are for the γ ray of 23.87 keV. The splitting has the sign of eQVzz, for the excited level's tabulated quadrupole moment Q of −132 mb (Stone, IAEA, INDC(NDS)-0833, 2021).", "The isomer shift is against CaSnO₃ or SnO₂, from the density at the nucleus by a straight line that is fitted to the measured shifts of 27 sites. How well it ranks similar crystals hasn't been tested.", "Spin–orbit coupling is left out, which can move the gradients at and beside Sn. In our tests it moved some heavy elements' by next to nothing, and Bi's in Bi₂Se₃ by over half."], "structure": {"cell": {"a": 4.124, "c": 7.547}, "sites": [["Ba", "1a", 0, 0, 0], ["Y", "1b", 0, 0, 0.5], ["Sn", "2h", 0.5, 0.5, 0.305]], "relaxed_in": "r²SCAN", "starting_structure": "a calculated one from the Alexandria database"}, "values": {"sites": {"Sn": {"isomer_shift_mm_per_s": 2.06, "quadrupole_splitting_mm_per_s": -0.75, "Vzz_1e21_V_per_m2": 9.1, "asymmetry": 0, "Vzz_axis": "along c (towards a neighbouring Sn)"}}}, "ground_state": {"method": "r²SCAN", "program": "dft", "energy_above_hull_meV_per_atom": 108, "magnetic_order": "none"}, "notes_on_the_results": {"notes": ["By Löwdin's projections, Sn's valence shell holds 1.42 s and 2.96 p electrons, of which the p orbital along the axis of Vzz holds 0.88 electrons, and the two across it 1.04 each on average. These counts move charge from anions to cations, so they compare only between sites with like neighbours, and to about 0.03 electron. In our tests an imbalance of under 0.2 electron followed the gradient poorly. In a few test crystals an s electron was worth about +3.6 mm/s of shift, and a p electron −0.4."]}, "run_times": {"this_property": ["r²SCAN single point with electric field gradients (4 atoms, 7,938 k-points): 24 s on 16 vCPUs (Intel Xeon).", "r²SCAN single point with electric field gradients (4 atoms, 3,072 k-points): 18 s on 4 vCPUs (AMD EPYC).", "r²SCAN single point (4 atoms, 1,536 k-points): 13 s on 4 vCPUs (AMD EPYC).", "Together these used 8.5 vCPU-minutes."]}}